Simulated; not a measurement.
{"formula": "FrRb3Au4", "space_group": "R-3m", "property": "refractive index and optical absorption", "method": {"name": "r²SCAN by independent particles, moved to HSE06's gap, without excitons, local fields, phonons or spin–orbit coupling", "program": "dft", "known_error": "In our tests on 54 crystals with direct gaps over 1.2 eV, it missed the refractive index measured below the gap by 3% on average, while Abbe numbers were about a quarter too high, and absorption near the edge was often only half the measured."}, "notes": ["The remaining notes are on the crystal's structure and ground state.", "Nearly all the compounds of Fr from which the hull is built are copies of like elements' compounds, so a missing competing phase is likelier than usual.", "In an intermetallic compound, boride, carbide or silicide of a transition metal, the gap in r²SCAN can be too wide as well as too narrow."], "caution": "Some of these results are doubtful; see the notes after them.", "structure": {"cell": {"a": 5.882, "c": 28.943}, "sites": [["Fr", "3a", 0, 0, 0], ["Rb", "3b", 0, 0, 0.5], ["Rb", "6c", 0, 0, 0.2491], ["Au", "6c", 0, 0, 0.1277], ["Au", "6c", 0, 0, 0.3786]], "relaxed_in": "r²SCAN", "starting_structure": "a guess, made by putting other elements into another crystal's structure, with its cell estimated from like compounds, by learned potentials and a fit to DFT's volumes"}, "values": {"refractive_index_at_long_wavelengths": 2.52, "electronic_permittivity": 6.37, "refractive_index_at_589_nm": 3.21, "birefringence_at_long_wavelengths": 0.003, "birefringence_at_589_nm": 0.005, "abbe_number": null, "onset_of_direct_absorption_at_1_per_μm_eV": 1.89, "onset_above_band_gap_eV": 1.35, "onset_of_direct_absorption_at_10_per_μm_eV": 2.11, "direct_absorption_at_589_nm_per_μm": 9.8, "efficiency_of_an_ideal_solar_cell_0.5_μm_thick_by_direct_absorption_percent": 3.9}, "ground_state": {"method": "r²SCAN", "program": "dft", "energy_above_hull_meV_per_atom": 28, "magnetic_order": "none"}, "notes_on_the_results": {"notes": ["Every transition is moved down by 0.09 eV, which makes the least direct gap 1.86 eV, as in HSE06. The band gap in HSE06 is 0.54 eV, and without phonons nothing is absorbed between the two.", "The transition across r²SCAN's least direct gap, at Γ, is allowed: its Kane energy 2|p|²/m is 12.13 eV, as a mean over polarisations. That is summed over the 3 transitions within about 0.03 eV of the lowest.", "The polarisations' onsets lie close together: their spread, from where one reaches 1 per μm to where all do, is 0.01 eV.", "Up to 9 eV, the mean ε₂, smoothed by 0.1 eV, has peaks of 9.6 at 3.4 eV, 2.1 at 6.7 eV and 2.4 at 8.0 eV.", "Light of 589 nm lies above the direct gap, so the index there is the real part of a complex one, which we haven't tested and which can change fast with the wavelength. The mean index doesn't rise from 656 nm to 486, where it is 3.17 and 3.11, so it has no Abbe number.", "Sunlight (AM1.5G) offers 65.2 mA/cm² above the band gap of 0.54 eV, of which a film 500 nm thick on a mirror, with no reflection at its front, absorbs 17.3 by direct transitions. With only the radiative loss of a perfect absorber with that gap, a film's efficiency would be 3.9%. With so indirect a gap a real film also absorbs with a phonon's help, as silicon does, and could be far more efficient.", "Spin–orbit coupling, which is left out, narrows the least direct gap by 0.42 eV, and may move the onsets by as much. The absorption at 589 nm could then be much stronger. A solar cell's efficiency could be far from this one.", "The onsets share the error of HSE06's gap. In our tests on 27 semiconductors to which it gave under 1 eV, HSE06 missed the measured gap by 0.2 eV on average."]}, "run_times": {"this_property": ["HSE06 single point (8 atoms, 64 k-points): 23 s on 16 vCPUs (Intel Xeon).", "r²SCAN single point with independent-particle optics, 2 runs (8 atoms, 108 k-points): 21 s (1 k-point for the optics, 17 empty bands) and 7.8 min (50 empty bands, k·p interpolation between the k-points) on 4 vCPUs (AMD EPYC).", "Together these used 39 vCPU-minutes."]}}